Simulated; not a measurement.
{"formula": "Cu3NiSe4", "space_group": "P-43m", "property": "magnetocrystalline anisotropy and orbital moments", "method": {"name": "r²SCAN with spin–orbit coupling, in the projected form, by second variation, summed by tetrahedra", "program": "dft", "known_error": "On 20 ferromagnetic metals in our tests, given their measured structures and orders, it had the measured easy direction for 16 and the anisotropy constant within a factor of two for 10, but another order can reverse its sign. r²SCAN has no unique form for spins that can tilt. On 60 random magnets with small cells, in the DFT code but with smearing, older PAW data and coarser k-meshes, the spin–orbit part in its multicollinear form, which we trust less, differed from the projected form's by a median of 21%, and had the other sign for 6. In the projected form, second variation came within 10% of self-consistent runs for 56 of the 58 of those that had both."}, "notes": ["The anisotropy is for 0 K, and includes the dipolar energy. We haven't tested the orbital moments against measurements.", "The remaining notes are on the crystal's structure and ground state.", "Without a U, r²SCAN can turn an insulating sulfide or selenide with moments into a metal, as r²SCAN did GaV₄S₈ in our tests, though most such metals had no gap in HSE06 either.", "r²SCAN can give a metal moments that are too large, or that the real one lacks, and can choose the wrong order."], "caution": "Some of these results are doubtful; see the notes after them.", "values": {"anisotropy_constant_MJ_per_m3": 0.032, "anisotropy_energy_meV_per_magnetic_atom": 0.031, "easy_axis": "a", "direction_is_clear_of_the_k_point_error": false, "orbital_moments_μB": {"spins along a": {"Ni": 0.08}, "spins along b": {"Ni": 0.082}}}, "structure": {"cell": {"a": 5.42}, "sites": [["Cu", "3c", 0, 0.5, 0.5], ["Ni", "1a", 0, 0, 0], ["Se", "4e", 0.2444, 0.2444, 0.2444]], "relaxed_in": "r²SCAN", "starting_structure": "a calculated one from the Alexandria database"}, "ground_state": {"method": "r²SCAN", "program": "dft", "energy_above_hull_meV_per_atom": 47, "magnetic_order": "antiferromagnetic"}, "notes_on_the_results": {"notes": ["In the calculated order, spins are opposed in 2/3 of the Ni–Ni pairs at 5.42 Å and in 2/3 at 7.66 Å. The real crystal's pattern can be another.", "Spin–orbit coupling is added to the collinear state by second variation. In r²SCAN the spin moments within atomic spheres are Ni ±0.90, Se ±0.05 μB.", "The easy axis comes out as a. Spins at right angles to it, along b, cost 0.0315 meV per magnetic atom more, so K = 0.0317 MJ/m³, to within about 0.0304 from the k-points and how they are summed. K is too near its error, so which direction is easier isn't settled. The order has less symmetry than the crystal, and this is for the domain whose spins are reversed by the shortest step along b and kept by that along a.", "In meV per magnetic atom, the energy along b less that along a is made of +0.0370 from spin–orbit coupling in second variation with smearing, −0.0070 from removing the smearing and +0.0015 from the dipolar fields between the atoms (without a sample's shape). Half the change in each element's spin–orbit energy is Cu −0.0244, Ni −0.0490, Se +0.1032. That splits what two elements cause together equally between them, and would add up to the first part if second order were exact.", "Orbital moments are means over a site's atoms, projected on orthogonalised (Löwdin) atomic orbitals, in second variation, and positive where parallel to the atom's spin.", "The elements' parts nearly cancel, so second variation may be far off a self-consistent result.", "The dipolar part is summed over the spin density of the run without spin–orbit coupling. It leaves out each atom's field on itself, taking an atom to be all the points that lie nearest to it. With touching spheres as the atoms, it would be +0.0016 meV per magnetic atom, in place of +0.0015.", "In its projected form, r²SCAN sees the spin density only along the direction that is being tested, so a tilt of the spins away from that direction has no exchange field.", "The finest k-mesh has 1,400 points. The directions' energies are summed on it by tetrahedra, which have no smearing but converge more slowly with the k-mesh. The density, the spin and orbital moments and the elements' shares have a Gaussian smearing of 0.1 eV. The PAW data and the cutoff, of 528 eV, are the defaults of the DFT code.", "The remaining notes are on the crystal's structure and ground state.", "In its magnetic order, a distortion strains the crystal by up to 1.1%, which is averaged out in the structure that is given."]}, "run_times": {"this_property": ["r²SCAN single point (16 atoms, 175 k-points, spin-polarised): 61 s on 8 vCPUs (Intel Xeon).", "NumPy and SciPy, dipolar sum over the spin density: 10 s on 8 vCPUs (Intel Xeon).", "r²SCAN single point with force-theorem magnetic anisotropy, continued from the converged state (16 atoms, 175 k-points, 1,400-point k-mesh for the non-self-consistent bands, spin-polarised): 9.8 min on 8 vCPUs (Intel Xeon).", "Together these used 88 vCPU-minutes."]}}